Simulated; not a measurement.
{"material": "Er₃Si₅ on O-terminated diamond(111)", "family": "contacts to diamond", "design": {"semiconductor": "diamond", "face": "(111)", "contact": "Er3Si5", "termination": "O"}, "name": "Er₃Si₅ on O-terminated diamond(111)", "semiconductor": "diamond", "semiconductor_face": "(111)", "contact": "Er3Si5", "contact_structure": "AlB₂ type with ordered vacancies", "contact_space_group": "P-62m", "spin": "none, so any magnetic order is left out", "terminating_element": "O", "segregated_element": null, "method": "Periodic cells of alternating semiconductor and contact, each with two interfaces and its own orientation of the contact, which takes the strain. The learned potential PET-MAD chose each cell's endings and arrangement. Our DFT code then relaxed all but the semiconductor's middle in r²SCAN (PAW, 480 eV). That build's own runs of the bulk crystals set its energies and levels against tables of the crystals' lattices, energies of formation and HSE06 band edges. A barrier joins r²SCAN's Fermi level to the bulk's HSE06 band edges through the electrostatic potential in that middle, with spin–orbit coupling in the valence edge. It and the interface energy are means of the cell's two interfaces. The interface energy is against the bulk semiconductor and the strained contact, whose strain energy is the learned potential's, at the chemical potentials given, which are in the middle of any range that is left free, and against the pure element for any added atoms. That with no reservoir has each cell at the potentials that favour it least, of those that the two crystals allow. A relaxation has settled once its forces are under 0.12 eV/Å and the next step promises under 0.03 eV, or once they are under 0.35 eV/Å and two steps have gained under 0.03 eV.", "check_against_measurements": {"summary": "This method failed its comparison with measurements on such contacts. Against published hole barriers of 38 contacts on bare or terminated diamond, it was 0.62 eV off (root mean square), and 0.31 eV too high on average. The difference between two contacts or terminations was 0.66 eV off, which ties with the 0.67 eV of predicting none. Compounds and interface energies are unchecked. That comparison came before terminated faces were made to keep their order, and a rerun of most of those cases was no better. The calculated gap is 5.30 eV, against a measured 5.47 (as quoted by Baumann and Nemanich, Journal of Applied Physics 83, 2072, 1998). So these values are this method's, and aren't known to be a real contact's.", "properties": {}}, "notes": ["with one cell, the barrier is that of the arrangement found, and another search could give a different one", "the interface energy includes the added atoms' binding, against their own gas or crystal, so it can be negative", "the 4f electrons of Er are held in the core, as for a trivalent atom", "every interface is clean and at 0 K; the search lets the outer 3 to 4 Å of each crystal mix, which for a reactive metal can take up most or all of the contact, as that may be only 11 Å thick", "the search is short and can miss the lowest arrangement, and the barriers have no image lowering or band bending", "the k-mesh is shifted to leave out the zone's centre, so states at a band's very edge aren't sampled; a negative barrier means that the Fermi level lies in the band, and its size is rough", "VASP supplied the band edges' small steps from the k-mesh to the true extrema, and the spin–orbit shift", "the learned potential was given Y in place of Er", "each face has one terminating atom for each of its outer atoms, and the search favoured arrangements that keep that layer on it under the contact"], "electron_barrier_eV": 4.25, "hole_barrier_eV": 1.05, "hse06_band_gap_eV": 5.3, "interface_energy_J_per_m2": -5.49, "interface_energy_with_no_reservoir_J_per_m2": -4.93, "values_are": "means over the cells", "cells_without_a_result": 0, "barrier_standard_error_eV": 0.52, "barrier_standard_error_is": "from the 0.52 eV by which such a contact's cells usually scatter", "chemical_potentials_against_the_elements_eV": {"C": 0.0, "Er": -0.91, "Si": -0.54}, "cells": [{"contact_face": "(0001)", "contact_strains_percent": [2.1, 2.1], "area_angstrom2": 38.4, "formula": "C154Er12O14Si15", "electron_barrier_eV": 4.25, "hole_barrier_eV": 1.05, "interface_energy_J_per_m2": -5.49, "k_mesh": [6, 6, 1], "largest_force_eV_per_angstrom": 0.156, "relaxation_settled": true, "thickest_mixed_layer_angstrom": 0.0, "contact_atoms": 27, "contact_atoms_over_3.6_angstrom_from_the_semiconductors": 21, "structure_from_the_learned_potential": {"lattice_angstrom": [[-1.259, 6.541, 0.0], [-5.035, -4.361, 0.0], [0.344, 3.53, 39.649]], "species": ["Si", "Si", "Si", "Si", "Si", "Er", "Er", "Er", "O", "O", "O", "O", "O", "O", "O", "C", "C", "C", "C", "C", "C", "C", "C", "C", "C", "C", "C", "C", "C", "C", "C", "C", "C", "C", "C", "C", "C", "C", "C", "C", "C", "C", "C", "C", "C", "C", "C", "C", "C", "C", "C", "C", "C", "C", "C", "C", "C", "C", "C", "C", "C", "C", "C", "C", "C", "C", "C", "C", "C", "C", "C", "C", "C", "C", "C", "C", "C", "C", "C", "C", "C", "C", "C", "C", "C", "C", "C", "C", "C", "C", "C", "C", "C", "C", "C", "C", "C", "C", "C", "C", "C", "C", "C", "C", "C", "C", "C", "C", "C", "C", "C", "C", "C", "C", "C", "C", "C", "C", "C", "C", "C", "C", "C", "C", "C", "C", "C", "C", "C", "C", "C", "C", "C", "C", "C", "C", "C", "C", "C", "C", "C", "C", "C", "C", "C", "C", "C", "C", "C", "C", "C", "C", "C", "C", "C", "C", "C", "C", "C", "C", "C", "C", "C", "C", "C", "C", "C", "C", "C", "O", "O", "O", "O", "O", "O", "O", "Er", "Er", "Er", "Si", "Si", "Si", "Si", "Si", "Er", "Er", "Er", "Si", "Si", "Si", "Si", "Si", "Er", "Er", "Er"], "cartesian_positions_angstrom": [[-2.464, 0.066, -15.712], [-4.977, 2.977, -15.659], [-4.457, -1.276, -15.655], [-1.558, 5.543, -15.603], [-2.624, 2.468, -15.599], [-2.344, -2.002, -13.319], [-4.393, 0.958, -13.316], [-0.698, 1.251, -13.316], [-2.515, 0.006, -12.126], [-3.885, -2.202, -11.959], [-6.229, 2.103, -11.948], [-3.743, 2.297, -11.931], [-5.071, -0.096, -11.835], [-2.406, 4.367, -11.816], [-1.344, 2.268, -11.812], [-2.523, 0.002, -10.656], [-3.811, -2.186, -10.572], [-6.28, 2.164, -10.565], [-3.772, 2.216, -10.557], [-5.045, -0.02, -10.501], [-2.494, 4.363, -10.487], [-1.279, 2.203, -10.484], [-2.531, -1.445, -10.06], [-3.768, 0.735, -10.059], [-1.272, 0.717, -10.056], [-5.041, 2.911, -10.027], [-1.252, 5.092, -9.972], [-5.04, -1.456, -9.969], [-2.528, 2.914, -9.954], [-3.766, 0.728, -8.5], [-2.522, -1.448, -8.498], [-1.268, 0.719, -8.498], [-5.042, 2.906, -8.487], [-1.26, 5.094, -8.463], [-5.033, -1.454, -8.458], [-2.526, 2.915, -8.451], [-2.521, 1.454, -7.962], [-5.031, 1.452, -7.968], [-5.042, -2.912, -7.968], [-1.266, -0.72, -7.962], [-3.79, 3.637, -7.963], [-3.769, -0.724, -7.964], [-1.259, 3.638, -7.942], [-5.032, 1.452, -6.427], [-2.519, 1.454, -6.421], [-5.034, -2.909, -6.427], [-1.266, -0.723, -6.42], [-3.781, 3.639, -6.423], [-3.771, -0.723, -6.423], [-1.256, 3.637, -6.412], [-3.781, 2.181, -5.91], [-2.52, 4.365, -5.908], [-3.776, -2.177, -5.908], [-5.03, 0.001, -5.903], [-1.257, 2.178, -5.91], [-6.294, 2.182, -5.913], [-2.52, 0.006, -5.901], [-2.521, 4.361, -4.368], [-1.256, 2.181, -4.369], [-5.037, -0.003, -4.364], [-3.776, 2.186, -4.369], [-3.774, -2.181, -4.369], [-1.256, 6.539, -4.371], [-2.519, 0.003, -4.364], [-5.032, -1.457, -3.852], [-1.261, 5.087, -3.854], [-3.78, 0.73, -3.854], [-5.037, 2.908, -3.852], [-1.256, 0.726, -3.854], [-2.515, 2.907, -3.853], [-2.518, -1.45, -3.852], [-5.036, -1.454, -2.313], [-1.259, 5.088, -2.313], [-3.777, 0.727, -2.313], [-5.036, 2.907, -2.313], [-1.259, 0.727, -2.313], [-2.518, 2.907, -2.313], [-2.518, -1.454, -2.313], [-3.777, -0.727, -1.799], [-5.036, 1.454, -1.799], [-2.518, 1.454, -1.799], [-3.777, 3.634, -1.799], [-5.036, -2.907, -1.799], [-1.259, 3.634, -1.799], [-1.259, -0.727, -1.799], [-3.777, -0.727, -0.257], [-5.036, 1.454, -0.257], [-2.518, 1.454, -0.257], [-3.777, 3.634, -0.257], [-5.036, -2.907, -0.257], [-1.259, 3.634, -0.257], [-1.259, -0.727, -0.257], [-2.518, 0.0, 0.257], [-3.777, 2.18, 0.257], [-1.259, 2.18, 0.257], [-2.518, 4.361, 0.257], [-3.777, -2.18, 0.257], [-5.036, 0.0, 0.257], [-1.259, 6.541, 0.257], [-2.518, 0.0, 1.799], [-3.777, 2.18, 1.799], [-1.259, 2.18, 1.799], [-2.518, 4.361, 1.799], [-3.777, -2.18, 1.799], [-5.036, 0.0, 1.799], [-1.259, 6.541, 1.799], [-1.259, 0.727, 2.313], [-2.518, 2.907, 2.313], [-5.036, -1.454, 2.313], [-1.259, 5.088, 2.313], [-2.518, -1.454, 2.313], [-3.777, 0.727, 2.313], [-5.036, 2.907, 2.313], [-1.263, 0.727, 3.853], [-2.52, 2.912, 3.853], [-5.036, -1.46, 3.854], [-1.256, 5.084, 3.853], [-2.516, -1.453, 3.853], [-3.775, 0.728, 3.852], [-5.04, 2.904, 3.852], [-3.782, 3.635, 4.363], [-5.038, -2.913, 4.37], [-5.035, 1.451, 4.367], [-1.258, 3.63, 4.368], [-1.256, -0.727, 4.361], [-3.778, -0.727, 4.359], [-2.519, 1.458, 4.366], [-5.034, 1.45, 5.906], [-3.778, 3.641, 5.902], [-5.037, -2.909, 5.91], [-1.259, -0.728, 5.899], [-1.259, 3.633, 5.909], [-2.519, 1.451, 5.905], [-3.773, -0.727, 5.9], [-3.777, 2.185, 6.413], [-5.036, -0.004, 6.418], [-1.258, 2.175, 6.421], [-0.0, -0.006, 6.415], [-3.778, -2.175, 6.419], [-2.513, -0.003, 6.418], [-2.518, 4.364, 6.419], [-3.778, 2.185, 7.943], [-5.04, 0.004, 7.959], [-1.257, 2.172, 7.962], [-3.781, -2.168, 7.959], [-0.003, -0.003, 7.956], [-2.518, -0.004, 7.96], [-2.516, 4.367, 7.961], [-2.513, 2.907, 8.458], [-3.781, 0.727, 8.459], [-5.04, 2.918, 8.453], [-5.042, -1.449, 8.479], [-2.515, -1.446, 8.492], [-1.268, 5.088, 8.498], [-1.253, 0.712, 8.494], [-2.516, 2.897, 9.963], [-5.032, 2.917, 9.962], [-3.793, 0.725, 9.968], [-5.038, -1.454, 10.02], [-2.517, -1.442, 10.052], [-1.271, 5.083, 10.057], [-1.248, 0.721, 10.055], [-3.76, 3.615, 10.487], [-2.546, 1.445, 10.483], [-5.032, 1.481, 10.493], [-1.27, 3.6, 10.556], [-5.004, -2.898, 10.562], [-3.801, -0.707, 10.56], [-1.261, -0.727, 10.646], [-3.701, 3.544, 11.816], [-2.632, 1.436, 11.813], [-5.001, 1.559, 11.825], [-1.299, 3.52, 11.933], [-4.926, -2.885, 11.947], [-3.851, -0.641, 11.942], [-1.262, -0.731, 12.122], [-5.675, 0.516, 13.309], [-1.423, 1.328, 13.312], [-3.044, -1.933, 13.31], [-2.395, 3.364, 15.603], [-5.56, 2.758, 15.611], [-3.449, 0.316, 15.607], [-5.064, -1.485, 15.656], [-1.285, -0.764, 15.706], [-5.551, 0.639, 17.754], [-2.985, -2.126, 17.753], [-1.618, 1.391, 17.752], [-1.285, -0.762, 19.834], [-5.064, -1.489, 19.831], [-2.394, 3.368, 19.816], [-3.446, 0.306, 19.82], [-5.575, 2.761, 19.848], [-5.509, 0.634, 21.893], [-2.948, -2.144, 21.895], [-1.68, 1.412, 21.898]]}, "structure_relaxed_in_r2scan": {"lattice_angstrom": [[-1.259, 6.541, 0.0], [-5.035, -4.361, 0.0], [0.288, 3.462, 39.377]], "species": ["Si", "Si", "Si", "Si", "Si", "Er", "Er", "Er", "O", "O", "O", "O", "O", "O", "O", "C", "C", "C", "C", "C", "C", "C", "C", "C", "C", "C", "C", "C", "C", "C", "C", "C", "C", "C", "C", "C", "C", "C", "C", "C", "C", "C", "C", "C", "C", "C", "C", "C", "C", "C", "C", "C", "C", "C", "C", "C", "C", "C", "C", "C", "C", "C", "C", "C", "C", "C", "C", "C", "C", "C", "C", "C", "C", "C", "C", "C", "C", "C", "C", "C", "C", "C", "C", "C", "C", "C", "C", "C", "C", "C", "C", "C", "C", "C", "C", "C", "C", "C", "C", "C", "C", "C", "C", "C", "C", "C", "C", "C", "C", "C", "C", "C", "C", "C", "C", "C", "C", "C", "C", "C", "C", "C", "C", "C", "C", "C", "C", "C", "C", "C", "C", "C", "C", "C", "C", "C", "C", "C", "C", "C", "C", "C", "C", "C", "C", "C", "C", "C", "C", "C", "C", "C", "C", "C", "C", "C", "C", "C", "C", "C", "C", "C", "C", "C", "C", "C", "C", "C", "C", "O", "O", "O", "O", "O", "O", "O", "Er", "Er", "Er", "Si", "Si", "Si", "Si", "Si", "Er", "Er", "Er", "Si", "Si", "Si", "Si", "Si", "Er", "Er", "Er"], "cartesian_positions_angstrom": [[-2.441, 0.1, -15.7], [-4.934, 3.039, -15.639], [-4.412, -1.218, -15.659], [-1.547, 5.662, -15.586], [-2.628, 2.446, -15.588], [-2.346, -1.927, -13.334], [-4.403, 1.006, -13.315], [-0.606, 1.29, -13.322], [-2.525, 0.005, -12.113], [-3.878, -2.212, -11.968], [-6.232, 2.093, -11.962], [-3.732, 2.287, -11.92], [-5.064, -0.098, -11.852], [-2.418, 4.36, -11.834], [-1.35, 2.252, -11.824], [-2.512, -0.01, -10.654], [-3.794, -2.201, -10.582], [-6.265, 2.145, -10.58], [-3.756, 2.193, -10.561], [-5.031, -0.036, -10.523], [-2.484, 4.348, -10.508], [-1.269, 2.178, -10.504], [-2.531, -1.445, -10.064], [-3.767, 0.728, -10.053], [-1.265, 0.714, -10.056], [-5.039, 2.909, -10.032], [-1.253, 5.089, -9.983], [-5.038, -1.459, -9.982], [-2.525, 2.913, -9.965], [-3.767, 0.725, -8.498], [-2.526, -1.448, -8.501], [-1.262, 0.711, -8.498], [-5.037, 2.907, -8.49], [-1.254, 5.091, -8.469], [-5.034, -1.462, -8.467], [-2.522, 2.906, -8.46], [-2.517, 1.448, -7.966], [-5.03, 1.456, -7.969], [-5.039, -2.915, -7.968], [-1.265, -0.728, -7.967], [-3.782, 3.64, -7.967], [-3.776, -0.724, -7.968], [-1.259, 3.636, -7.952], [-5.03, 1.456, -6.428], [-2.518, 1.448, -6.425], [-5.039, -2.912, -6.426], [-1.262, -0.726, -6.424], [-3.78, 3.638, -6.426], [-3.777, -0.726, -6.426], [-1.258, 3.632, -6.42], [-3.775, 2.182, -5.911], [-2.518, 4.362, -5.91], [-3.778, -2.181, -5.913], [-5.035, 0.002, -5.91], [-1.26, 2.177, -5.908], [-6.292, 2.179, -5.911], [-2.52, -0.002, -5.907], [-2.518, 4.361, -4.368], [-1.26, 2.178, -4.367], [-5.034, 0.001, -4.37], [-3.777, 2.182, -4.369], [-3.78, -2.179, -4.371], [-1.259, 6.541, -4.369], [-2.518, -0.002, -4.367], [-5.036, -1.453, -3.854], [-1.258, 5.088, -3.855], [-3.776, 0.727, -3.854], [-5.035, 2.909, -3.856], [-1.259, 0.724, -3.854], [-2.518, 2.907, -3.854], [-2.519, -1.456, -3.854], [-5.036, -1.454, -2.313], [-1.259, 5.088, -2.313], [-3.777, 0.727, -2.313], [-5.036, 2.907, -2.313], [-1.259, 0.727, -2.313], [-2.518, 2.907, -2.313], [-2.518, -1.454, -2.313], [-3.777, -0.727, -1.799], [-5.036, 1.454, -1.799], [-2.518, 1.454, -1.799], [-3.777, 3.634, -1.799], [-5.036, -2.907, -1.799], [-1.259, 3.634, -1.799], [-1.259, -0.727, -1.799], [-3.777, -0.727, -0.257], [-5.036, 1.454, -0.257], [-2.518, 1.454, -0.257], [-3.777, 3.634, -0.257], [-5.036, -2.907, -0.257], [-1.259, 3.634, -0.257], [-1.259, -0.727, -0.257], [-2.518, 0.0, 0.257], [-3.777, 2.18, 0.257], [-1.259, 2.18, 0.257], [-2.518, 4.361, 0.257], [-3.777, -2.18, 0.257], [-5.036, 0.0, 0.257], [-1.259, 6.541, 0.257], [-2.518, 0.0, 1.799], [-3.777, 2.18, 1.799], [-1.259, 2.18, 1.799], [-2.518, 4.361, 1.799], [-3.777, -2.18, 1.799], [-5.036, 0.0, 1.799], [-1.259, 6.541, 1.799], [-1.259, 0.727, 2.313], [-2.518, 2.907, 2.313], [-5.036, -1.454, 2.313], [-1.259, 5.088, 2.313], [-2.518, -1.454, 2.313], [-3.777, 0.727, 2.313], [-5.036, 2.907, 2.313], [-1.26, 0.726, 3.854], [-2.517, 2.908, 3.854], [-5.035, -1.453, 3.855], [-1.26, 5.087, 3.854], [-2.518, -1.452, 3.854], [-3.778, 0.727, 3.854], [-5.034, 2.907, 3.854], [-3.775, 3.636, 4.368], [-5.034, -2.908, 4.366], [-5.037, 1.453, 4.37], [-1.258, 3.634, 4.371], [-1.258, -0.727, 4.369], [-3.776, -0.725, 4.371], [-2.517, 1.454, 4.368], [-5.037, 1.455, 5.911], [-3.776, 3.637, 5.909], [-5.034, -2.909, 5.908], [-1.261, -0.728, 5.909], [-1.259, 3.632, 5.913], [-2.513, 1.452, 5.909], [-3.776, -0.725, 5.913], [-3.774, 2.181, 6.418], [-5.039, 0.0, 6.425], [-1.253, 2.176, 6.427], [-0.004, -0.002, 6.425], [-3.776, -2.176, 6.424], [-2.514, 0.001, 6.428], [-2.517, 4.363, 6.426], [-3.777, 2.179, 7.95], [-5.042, -0.002, 7.966], [-1.252, 2.176, 7.969], [-3.772, -2.176, 7.966], [-0.0, -0.002, 7.968], [-2.515, -0.001, 7.971], [-2.516, 4.366, 7.968], [-2.514, 2.908, 8.46], [-3.784, 0.725, 8.468], [-5.036, 2.914, 8.469], [-5.032, -1.453, 8.488], [-2.513, -1.441, 8.499], [-1.266, 5.09, 8.5], [-1.252, 0.721, 8.499], [-2.51, 2.902, 9.968], [-5.031, 2.913, 9.98], [-3.78, 0.725, 9.981], [-5.033, -1.454, 10.029], [-2.513, -1.44, 10.059], [-1.268, 5.084, 10.058], [-1.247, 0.719, 10.062], [-3.768, 3.635, 10.507], [-2.552, 1.467, 10.511], [-5.039, 1.489, 10.517], [-1.28, 3.618, 10.568], [-5.017, -2.886, 10.578], [-3.809, -0.69, 10.577], [-1.266, -0.715, 10.656], [-3.694, 3.555, 11.828], [-2.616, 1.443, 11.837], [-5.006, 1.556, 11.844], [-1.304, 3.526, 11.935], [-4.92, -2.878, 11.955], [-3.847, -0.634, 11.957], [-1.254, -0.726, 12.123], [-5.638, 0.461, 13.316], [-1.394, 1.289, 13.327], [-3.077, -1.939, 13.319], [-2.352, 3.397, 15.635], [-5.582, 2.696, 15.654], [-3.428, 0.257, 15.612], [-5.066, -1.534, 15.585], [-1.28, -0.772, 15.666], [-5.599, 0.552, 17.707], [-3.002, -2.091, 17.704], [-1.552, 1.35, 17.686], [-1.291, -0.788, 19.71], [-5.074, -1.517, 19.705], [-2.354, 3.364, 19.692], [-3.432, 0.228, 19.69], [-5.632, 2.75, 19.718], [-5.514, 0.592, 21.68], [-2.957, -2.16, 21.678], [-1.685, 1.373, 21.7]]}}], "notes_on_the_results": {"notes": ["the search could add or remove atoms at the chemical potentials given, as if from a reservoir, and the interface energy includes what that gained; had the two crystals been their only source, with pure elements left over, the same cells would give −4.93 J/m², or less if those elements reacted in turn", "the bulk lattices, and any relaxation that isn't's, with its printed forces, are from older builds, which hold a lanthanide's 4f shell in the core by other PAW files: pslibrary's, with an added f projector"]}, "run_times": ["structure search with the learned potential PET-MAD (195 atoms): 1,769 s on 16 vCPUs (AMD EPYC).", "r²SCAN relaxation in our DFT code (195 atoms): 184 s on 16 vCPUs (AMD EPYC).", "r²SCAN single point of a contact's cell in our DFT code (195 atoms): 159 s on 16 vCPUs (AMD EPYC).", "r²SCAN single point of the bulk semiconductor in our DFT code (2 atoms): 3 s on 16 vCPUs (AMD EPYC).", "r²SCAN single points of the bulk references in our DFT code, 4 runs (2 to 8 atoms): 3 to 31 s each on 8 vCPUs (AMD EPYC, Intel Xeon).", "r²SCAN single points of the bulk references in our DFT code (2 atoms): 5 s on 16 vCPUs (AMD EPYC)."]}